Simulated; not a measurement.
{"material": "amorphous Si₀.₆Ca₀.₄O₁.₆ on GaN", "family": "amorphous insulators on GaN and silicon carbide", "design": {"channel": "GaN", "host": "Si", "guest": "Ca", "share": 0.4, "nitrogen": 0}, "what": "one periodic stack of amorphous Si₀.₆Ca₀.₄O₁.₆ and GaN(0001), with two interfaces", "formula": "Ca18Ga120H18N120O81Si27", "method": "Quenched from the melt with the learned potential PET-MAD, and partly relaxed in r²SCAN with the channel's inner planes held. The barriers use this stack's line-up, HSE06 edges for the channel, and dielectric-dependent PBE0 edges for the vibrating glass. The channel is two mirrored halves, whose backs are capped with hydrogen and face each other across a gap.", "check_against_measurements": {"summary": "Barriers for holes were compared with 18 photoemission values from three groups, mostly of simple oxides on GaN. A change of insulator within one group's values was 0.63 eV off, against 1.03 eV for predicting no change, but among the metal oxides alone it was hardly better than predicting no change. Barriers for electrons failed the same check (1.6 eV off, no better than no change), and oxynitrides, the interface's own dipole and the other properties are unchecked.", "properties": {"barrier for holes": {"bar": "missed, with an error in a change of 0.63 eV, where 0.5 was allowed and predicting no change gives 1.03", "least_change_taken_as_resolved": "0.65 eV"}}, "failed": {"barrier for electrons": "an error in a change of 1.63 eV, against a bar of 0.50 and 1.60 for predicting no change"}}, "known_limit": "Against 12 measured cases on GaN and SiC, ten of this method's conduction edges were within about 0.8 eV, as often high as low. MgO's was about 3 eV too low, and that of an oxide of Al and Ti 1.5 eV too high. So a change in the barrier for electrons between insulators was no better than predicting none.", "caveats": ["By our own rule, a cell is partly crystallised if its cations' strongest Bragg peak is over half a perfect crystal's. Glassy ones have 0.15 to 0.4 of it, and some lie between.", "The hybrid's gaps of these glasses can miss those of real films by about 2 eV either way. Silica's is 9.9 eV against a measured 8.9 (Afanas'ev and Stesmans, 2000), and MgO's barriers on GaN are 2.3 eV for holes and 0.1 for electrons, against a measured 1.2 and 2.8 (Supardan and colleagues, 2019)."], "against_photoemission": "This very pair wasn't compared. In the check's SiO₂ on GaN, the barrier for holes is within 0.1 eV of the median of 2 series of measurements (whose values span 1.2 eV). This design may miss by another amount.", "quench_ps": 13.8, "partly_crystallised": false, "strongest_bragg_peak_of_the_cations": 0.179, "barriers_ev": {"electrons": 2.502, "holes": 2.229}, "r2scan_gap_at_one_k_point_ev": 2.38, "largest_force_left_ev_angstrom": 0.052, "structure_from_learned_potential": {"lattice_angstrom": [[9.567, 5.524, 0.0], [-9.567, 5.524, 0.0], [0.0, 0.0, 47.825]], "sites_fractional": [["Ga", 0.9991, 0.4996, 0.5881], ["Ga", 0.1694, 0.8346, 0.5861], ["Ga", 0.0008, 0.9991, 0.586], ["Ga", 0.1624, 0.3312, 0.5871], ["Ga", 0.334, 0.6729, 0.5887], ["Ga", 0.3313, 0.1689, 0.5854], ["Ga", 0.5031, 0.5032, 0.587], ["Ga", 0.6691, 0.8319, 0.5887], ["Ga", 0.5004, 0.0, 0.5829], ["Ga", 0.6647, 0.3314, 0.5854], ["Ga", 0.8345, 0.6655, 0.5857], ["Ga", 0.8304, 0.1659, 0.5856], ["N", 0.1668, 0.6663, 0.5732], ["N", 0.3338, 0.0033, 0.5725], ["N", 0.1655, 0.1681, 0.5719], ["N", 0.3328, 0.5023, 0.5759], ["N", 0.5045, 0.8333, 0.5733], ["N", 0.4991, 0.3355, 0.5732], ["N", 0.6681, 0.6677, 0.5727], ["N", 0.8326, 0.9985, 0.5741], ["N", 0.6655, 0.1668, 0.5713], ["N", 0.8312, 0.4978, 0.5732], ["N", 0.0014, 0.8321, 0.5733], ["N", 0.9983, 0.3326, 0.5734], ["Ga", 0.1667, 0.6662, 0.5328], ["Ga", 0.3328, 0.0005, 0.5318], ["Ga", 0.1663, 0.1671, 0.532], ["Ga", 0.3331, 0.5005, 0.5335], ["Ga", 0.5009, 0.8322, 0.5325], ["Ga", 0.5, 0.3339, 0.5323], ["Ga", 0.6669, 0.6671, 0.5324], ["Ga", 0.8328, 0.9993, 0.5329], ["Ga", 0.667, 0.1671, 0.5313], ["Ga", 0.8336, 0.4998, 0.5325], ["Ga", 0.0004, 0.8332, 0.5324], ["Ga", 0.0, 0.3336, 0.5327], ["N", 0.0, 0.5, 0.519], ["N", 0.1667, 0.8333, 0.519], ["N", 0.0, 0.0, 0.519], ["N", 0.1667, 0.3333, 0.519], ["N", 0.3333, 0.6667, 0.519], ["N", 0.3333, 0.1667, 0.519], ["N", 0.5, 0.5, 0.519], ["N", 0.6667, 0.8333, 0.519], ["N", 0.5, 0.0, 0.519], ["N", 0.6667, 0.3333, 0.519], ["N", 0.8333, 0.6667, 0.519], ["N", 0.8333, 0.1667, 0.519], ["Ga", 0.0, 0.5, 0.4781], ["Ga", 0.1667, 0.8333, 0.4781], ["Ga", 0.0, 0.0, 0.4781], ["Ga", 0.1667, 0.3333, 0.4781], ["Ga", 0.3333, 0.6667, 0.4781], ["Ga", 0.3333, 0.1667, 0.4781], ["Ga", 0.5, 0.5, 0.4781], ["Ga", 0.6667, 0.8333, 0.4781], ["Ga", 0.5, 0.0, 0.4781], ["Ga", 0.6667, 0.3333, 0.4781], ["Ga", 0.8333, 0.6667, 0.4781], ["Ga", 0.8333, 0.1667, 0.4781], ["N", 0.1667, 0.6667, 0.4647], ["N", 0.3333, 1.0, 0.4647], ["N", 0.1667, 0.1667, 0.4647], ["N", 0.3333, 0.5, 0.4647], ["N", 0.5, 0.8333, 0.4647], ["N", 0.5, 0.3333, 0.4647], ["N", 0.6667, 0.6667, 0.4647], ["N", 0.8333, 1.0, 0.4647], ["N", 0.6667, 0.1667, 0.4647], ["N", 0.8333, 0.5, 0.4647], ["N", 0.0, 0.8333, 0.4647], ["N", 1.0, 0.3333, 0.4647], ["Ga", 0.1667, 0.6667, 0.4238], ["Ga", 0.3333, 1.0, 0.4238], ["Ga", 0.1667, 0.1667, 0.4238], ["Ga", 0.3333, 0.5, 0.4238], ["Ga", 0.5, 0.8333, 0.4238], ["Ga", 0.5, 0.3333, 0.4238], ["Ga", 0.6667, 0.6667, 0.4238], ["Ga", 0.8333, 1.0, 0.4238], ["Ga", 0.6667, 0.1667, 0.4238], ["Ga", 0.8333, 0.5, 0.4238], ["Ga", 0.0, 0.8333, 0.4238], ["Ga", 1.0, 0.3333, 0.4238], ["N", 0.0, 0.5, 0.4104], ["N", 0.1667, 0.8333, 0.4104], ["N", 0.0, 0.0, 0.4104], ["N", 0.1667, 0.3333, 0.4104], ["N", 0.3333, 0.6667, 0.4104], ["N", 0.3333, 0.1667, 0.4104], ["N", 0.5, 0.5, 0.4104], ["N", 0.6667, 0.8333, 0.4104], ["N", 0.5, 0.0, 0.4104], ["N", 0.6667, 0.3333, 0.4104], ["N", 0.8333, 0.6667, 0.4104], ["N", 0.8333, 0.1667, 0.4104], ["Ga", 0.0, 0.5, 0.3695], ["Ga", 0.1667, 0.8333, 0.3695], ["Ga", 0.0, 0.0, 0.3695], ["Ga", 0.1667, 0.3333, 0.3695], ["Ga", 0.3333, 0.6667, 0.3695], ["Ga", 0.3333, 0.1667, 0.3695], ["Ga", 0.5, 0.5, 0.3695], ["Ga", 0.6667, 0.8333, 0.3695], ["Ga", 0.5, 0.0, 0.3695], ["Ga", 0.6667, 0.3333, 0.3695], ["Ga", 0.8333, 0.6667, 0.3695], ["Ga", 0.8333, 0.1667, 0.3695], ["N", 0.1667, 0.6667, 0.3561], ["N", 0.3333, 1.0, 0.3561], ["N", 0.1667, 0.1667, 0.3561], ["N", 0.3333, 0.5, 0.3561], ["N", 0.5, 0.8333, 0.3561], ["N", 0.5, 0.3333, 0.3561], ["N", 0.6667, 0.6667, 0.3561], ["N", 0.8333, 1.0, 0.3561], ["N", 0.6667, 0.1667, 0.3561], ["N", 0.8333, 0.5, 0.3561], ["N", 0.0, 0.8333, 0.3561], ["N", 1.0, 0.3333, 0.3561], ["H", 0.3333, 1.0, 0.3347], ["H", 0.1667, 0.1667, 0.3347], ["H", 0.3333, 0.5, 0.3347], ["H", 0.5, 0.8333, 0.3347], ["H", 0.6667, 0.6667, 0.3347], ["H", 0.6667, 0.1667, 0.3347], ["H", 0.8333, 0.5, 0.3347], ["H", 0.0, 0.8333, 0.3347], ["H", 1.0, 0.3333, 0.3347], ["Ga", 0.0018, 0.5054, 0.0024], ["Ga", 0.1736, 0.8372, 0.0018], ["Ga", 0.9995, 0.9962, 0.0016], ["Ga", 0.1656, 0.3282, 0.0009], ["Ga", 0.3297, 0.6661, 0.9993], ["Ga", 0.3308, 0.1613, 0.9958], ["Ga", 0.5012, 0.4993, 0.9997], ["Ga", 0.6679, 0.8369, 0.9993], ["Ga", 0.506, 0.0046, 0.9982], ["Ga", 0.6664, 0.3358, 0.9999], ["Ga", 0.8336, 0.6662, 0.0023], ["Ga", 0.8374, 0.1762, 0.0], ["N", 0.1697, 0.6687, 0.0153], ["N", 0.34, 0.0039, 0.0135], ["N", 0.1667, 0.1627, 0.0134], ["N", 0.334, 0.4992, 0.0119], ["N", 0.4994, 0.8318, 0.012], ["N", 0.4961, 0.3304, 0.0123], ["N", 0.6657, 0.6685, 0.0136], ["N", 0.8342, 0.0055, 0.013], ["N", 0.671, 0.1729, 0.0133], ["N", 0.8322, 0.5004, 0.0146], ["N", 0.002, 0.8303, 0.0145], ["N", 0.0047, 0.3387, 0.0141], ["Ga", 0.1676, 0.6672, 0.0551], ["Ga", 0.3351, 0.0017, 0.0538], ["Ga", 0.1678, 0.166, 0.054], ["Ga", 0.3337, 0.5003, 0.0537], ["Ga", 0.4997, 0.8334, 0.0534], ["Ga", 0.4987, 0.3319, 0.0534], ["Ga", 0.666, 0.667, 0.0543], ["Ga", 0.8333, 0.0009, 0.054], ["Ga", 0.667, 0.1674, 0.054], ["Ga", 0.8328, 0.4996, 0.0549], ["Ga", 0.0007, 0.8327, 0.0549], ["Ga", 0.0006, 0.3337, 0.0546], ["N", 0.0, 0.5, 0.0677], ["N", 0.1667, 0.8333, 0.0677], ["N", 0.0, 0.0, 0.0677], ["N", 0.1667, 0.3333, 0.0677], ["N", 0.3333, 0.6667, 0.0677], ["N", 0.3333, 0.1667, 0.0677], ["N", 0.5, 0.5, 0.0677], ["N", 0.6667, 0.8333, 0.0677], ["N", 0.5, 0.0, 0.0677], ["N", 0.6667, 0.3333, 0.0677], ["N", 0.8333, 0.6667, 0.0677], ["N", 0.8333, 0.1667, 0.0677], ["Ga", 0.0, 0.5, 0.1086], ["Ga", 0.1667, 0.8333, 0.1086], ["Ga", 0.0, 0.0, 0.1086], ["Ga", 0.1667, 0.3333, 0.1086], ["Ga", 0.3333, 0.6667, 0.1086], ["Ga", 0.3333, 0.1667, 0.1086], ["Ga", 0.5, 0.5, 0.1086], ["Ga", 0.6667, 0.8333, 0.1086], ["Ga", 0.5, 0.0, 0.1086], ["Ga", 0.6667, 0.3333, 0.1086], ["Ga", 0.8333, 0.6667, 0.1086], ["Ga", 0.8333, 0.1667, 0.1086], ["N", 0.1667, 0.6667, 0.122], ["N", 0.3333, 1.0, 0.122], ["N", 0.1667, 0.1667, 0.122], ["N", 0.3333, 0.5, 0.122], ["N", 0.5, 0.8333, 0.122], ["N", 0.5, 0.3333, 0.122], ["N", 0.6667, 0.6667, 0.122], ["N", 0.8333, 1.0, 0.122], ["N", 0.6667, 0.1667, 0.122], ["N", 0.8333, 0.5, 0.122], ["N", 0.0, 0.8333, 0.122], ["N", 1.0, 0.3333, 0.122], ["Ga", 0.1667, 0.6667, 0.1629], ["Ga", 0.3333, 1.0, 0.1629], ["Ga", 0.1667, 0.1667, 0.1629], ["Ga", 0.3333, 0.5, 0.1629], ["Ga", 0.5, 0.8333, 0.1629], ["Ga", 0.5, 0.3333, 0.1629], ["Ga", 0.6667, 0.6667, 0.1629], ["Ga", 0.8333, 1.0, 0.1629], ["Ga", 0.6667, 0.1667, 0.1629], ["Ga", 0.8333, 0.5, 0.1629], ["Ga", 0.0, 0.8333, 0.1629], ["Ga", 1.0, 0.3333, 0.1629], ["N", 0.0, 0.5, 0.1763], ["N", 0.1667, 0.8333, 0.1763], ["N", 0.0, 0.0, 0.1763], ["N", 0.1667, 0.3333, 0.1763], ["N", 0.3333, 0.6667, 0.1763], ["N", 0.3333, 0.1667, 0.1763], ["N", 0.5, 0.5, 0.1763], ["N", 0.6667, 0.8333, 0.1763], ["N", 0.5, 0.0, 0.1763], ["N", 0.6667, 0.3333, 0.1763], ["N", 0.8333, 0.6667, 0.1763], ["N", 0.8333, 0.1667, 0.1763], ["Ga", 0.0, 0.5, 0.2172], ["Ga", 0.1667, 0.8333, 0.2172], ["Ga", 0.0, 0.0, 0.2172], ["Ga", 0.1667, 0.3333, 0.2172], ["Ga", 0.3333, 0.6667, 0.2172], ["Ga", 0.3333, 0.1667, 0.2172], ["Ga", 0.5, 0.5, 0.2172], ["Ga", 0.6667, 0.8333, 0.2172], ["Ga", 0.5, 0.0, 0.2172], ["Ga", 0.6667, 0.3333, 0.2172], ["Ga", 0.8333, 0.6667, 0.2172], ["Ga", 0.8333, 0.1667, 0.2172], ["N", 0.1667, 0.6667, 0.2306], ["N", 0.3333, 1.0, 0.2306], ["N", 0.1667, 0.1667, 0.2306], ["N", 0.3333, 0.5, 0.2306], ["N", 0.5, 0.8333, 0.2306], ["N", 0.5, 0.3333, 0.2306], ["N", 0.6667, 0.6667, 0.2306], ["N", 0.8333, 1.0, 0.2306], ["N", 0.6667, 0.1667, 0.2306], ["N", 0.8333, 0.5, 0.2306], ["N", 0.0, 0.8333, 0.2306], ["N", 1.0, 0.3333, 0.2306], ["H", 0.3333, 1.0, 0.2519], ["H", 0.1667, 0.1667, 0.2519], ["H", 0.3333, 0.5, 0.2519], ["H", 0.5, 0.8333, 0.2519], ["H", 0.6667, 0.6667, 0.2519], ["H", 0.6667, 0.1667, 0.2519], ["H", 0.8333, 0.5, 0.2519], ["H", 0.0, 0.8333, 0.2519], ["H", 1.0, 0.3333, 0.2519], ["O", 0.7713, 0.2412, 0.895], ["Si", 0.8288, 0.8253, 0.9493], ["Si", 0.3261, 0.7163, 0.7529], ["O", 0.3769, 0.8532, 0.7717], ["Ca", 0.5761, 0.8006, 0.8197], ["O", 0.5206, 0.4923, 0.8615], ["O", 0.946, 0.5402, 0.7348], ["O", 0.2236, 0.9932, 0.7413], ["O", 0.7842, 0.156, 0.6229], ["O", 0.0343, 0.0132, 0.6235], ["O", 0.3403, 0.2963, 0.8998], ["O", 0.7975, 0.81, 0.8344], ["O", 0.4793, 0.672, 0.9073], ["Ca", 0.1044, 0.7543, 0.8792], ["Ca", 0.6927, 0.9765, 0.6811], ["Si", 0.7642, 0.1126, 0.7532], ["Si", 0.1573, 0.1594, 0.6353], ["O", 0.9102, 0.135, 0.7669], ["Si", 0.2203, 0.5605, 0.8579], ["Si", 0.6366, 0.808, 0.746], ["O", 0.6733, 0.3962, 0.7263], ["Si", 0.473, 0.7885, 0.8884], ["O", 0.6907, 0.5078, 0.9157], ["O", 0.2812, 0.6381, 0.9609], ["O", 0.3981, 0.0979, 0.7835], ["O", 0.174, 0.1564, 0.6689], ["O", 0.199, 0.8245, 0.9641], ["Ca", 0.7037, 0.0376, 0.9311], ["O", 0.9871, 0.0461, 0.8088], ["O", 0.4079, 0.282, 0.7464], ["Ca", 0.6845, 0.6939, 0.8865], ["Ca", 0.1202, 0.0682, 0.9298], ["Ca", 0.2479, 0.9969, 0.694], ["O", 0.4638, 0.7124, 0.7415], ["O", 0.5473, 0.5218, 0.6254], ["O", 0.008, 0.55, 0.965], ["O", 0.9598, 0.1337, 0.9228], ["O", 0.6726, 0.8156, 0.7779], ["O", 0.0165, 0.9967, 0.7081], ["Si", 0.8832, 0.7206, 0.8366], ["Si", 0.2994, 0.1245, 0.7613], ["Ca", 0.015, 0.6719, 0.6517], ["O", 0.0335, 0.8734, 0.8404], ["O", 0.7695, 0.3646, 0.831], ["O", 0.138, 0.2815, 0.7123], ["Si", 0.0542, 0.1421, 0.6938], ["Si", 0.3636, 0.381, 0.8688], ["Ca", 0.9739, 0.8343, 0.7353], ["O", 0.0478, 0.5274, 0.6844], ["O", 0.973, 0.9386, 0.9647], ["O", 0.5459, 0.0247, 0.9616], ["O", 0.8064, 0.2564, 0.7363], ["Si", 0.3348, 0.1589, 0.8804], ["O", 0.7022, 0.8487, 0.9607], ["O", 0.4978, 0.0046, 0.6234], ["O", 0.4875, 0.1807, 0.877], ["Si", 0.0692, 0.6237, 0.7106], ["Si", 0.6602, 0.5062, 0.9483], ["O", 0.598, 0.8439, 0.8652], ["O", 0.5179, 0.5004, 0.9599], ["Si", 0.609, 0.6493, 0.6975], ["O", 0.6291, 0.2814, 0.6233], ["O", 0.1135, 0.328, 0.7971], ["O", 0.4939, 0.929, 0.9032], ["O", 0.7019, 0.9712, 0.7328], ["Si", 0.0111, 0.2653, 0.9434], ["O", 0.8542, 0.6391, 0.8654], ["Ca", 0.9779, 0.3379, 0.6559], ["Si", 0.1521, 0.4902, 0.7988], ["Si", 0.9508, 0.9686, 0.839], ["Ca", 0.3248, 0.4903, 0.9326], ["O", 0.3564, 0.7282, 0.6255], ["O", 0.1371, 0.2916, 0.6256], ["O", 0.3123, 0.1908, 0.6237], ["O", 0.3435, 0.8885, 0.6701], ["O", 0.2616, 0.5712, 0.8242], ["O", 0.6828, 0.8023, 0.6271], ["Si", 0.3471, 0.8592, 0.6381], ["Si", 0.6456, 0.152, 0.6359], ["O", 0.204, 0.8486, 0.6242], ["Si", 0.8021, 0.3993, 0.7433], ["O", 0.2271, 0.0107, 0.8942], ["O", 0.305, 0.1287, 0.9589], ["O", 0.2533, 0.4399, 0.8703], ["O", 0.2988, 0.2277, 0.8524], ["Ca", 0.295, 0.4207, 0.7379], ["O", 0.18, 0.1659, 0.7719], ["O", 0.9919, 0.4987, 0.6253], ["O", 0.0633, 0.5156, 0.8635], ["O", 0.8698, 0.2295, 0.9618], ["O", 0.6881, 0.3882, 0.9623], ["O", 0.3222, 0.7167, 0.8703], ["O", 0.5487, 0.7419, 0.6867], ["O", 0.654, 0.1503, 0.6685], ["Ca", 0.682, 0.3992, 0.8712], ["O", 0.5038, 0.4845, 0.7093], ["O", 0.9229, 0.1348, 0.6778], ["O", 0.0536, 0.7557, 0.7005], ["O", 0.0144, 0.5013, 0.8003], ["O", 0.2469, 0.5659, 0.7707], ["O", 0.2193, 0.6878, 0.7278], ["O", 0.7936, 0.6641, 0.9619], ["Ca", 0.9791, 0.2706, 0.8812], ["O", 0.1298, 0.6823, 0.9187], ["Si", 0.5117, 0.3403, 0.7187], ["Ca", 0.6072, 0.0786, 0.8637], ["Ca", 0.4943, 0.3278, 0.6524], ["Si", 0.155, 0.6705, 0.951], ["O", 0.5077, 0.9727, 0.8188], ["Ca", 0.3736, 0.9957, 0.9346], ["Si", 0.0458, 0.1675, 0.786], ["O", 0.147, 0.2948, 0.9623], ["O", 0.7757, 0.41, 0.7761], ["O", 0.4477, 0.2294, 0.6945], ["O", 0.8725, 0.6275, 0.8097], ["O", 0.8505, 0.8325, 0.9168], ["O", 0.6949, 0.6295, 0.671], ["Ca", 0.8657, 0.4211, 0.9278], ["Si", 0.8526, 0.4668, 0.8064], ["O", 0.6318, 0.0844, 0.7724], ["Si", 0.4777, 0.006, 0.788], ["Si", 0.687, 0.6642, 0.6371], ["O", 0.8272, 0.6671, 0.6248], ["O", 0.0661, 0.3998, 0.9234], ["O", 0.7054, 0.7315, 0.7262], ["O", 0.9493, 0.0649, 0.8625]]}, "structure_after_r2scan": {"lattice_angstrom": [[9.567, 5.524, 0.0], [-9.567, 5.524, 0.0], [0.0, 0.0, 47.825]], "sites_fractional": [["Ga", 0.9992, 0.4995, 0.5882], ["Ga", 0.1692, 0.8338, 0.5859], ["Ga", 0.0008, 0.9985, 0.5862], ["Ga", 0.1627, 0.3307, 0.587], ["Ga", 0.3339, 0.6722, 0.5887], ["Ga", 0.3311, 0.1679, 0.5851], ["Ga", 0.5035, 0.5029, 0.5869], ["Ga", 0.6695, 0.8314, 0.5888], ["Ga", 0.5002, 0.9992, 0.5831], ["Ga", 0.6645, 0.3303, 0.5859], ["Ga", 0.8347, 0.6649, 0.5856], ["Ga", 0.8301, 0.1652, 0.5859], ["N", 0.167, 0.6658, 0.5731], ["N", 0.3341, 0.0026, 0.5725], ["N", 0.1653, 0.1673, 0.5719], ["N", 0.3332, 0.502, 0.5759], ["N", 0.5048, 0.8331, 0.5735], ["N", 0.4996, 0.335, 0.5734], ["N", 0.6683, 0.6676, 0.5727], ["N", 0.8327, 0.9982, 0.5742], ["N", 0.6652, 0.1662, 0.5716], ["N", 0.8307, 0.4967, 0.5734], ["N", 0.0015, 0.832, 0.5733], ["N", 0.9981, 0.3318, 0.5736], ["Ga", 0.1667, 0.666, 0.5327], ["Ga", 0.3329, 0.0004, 0.5318], ["Ga", 0.1662, 0.167, 0.5319], ["Ga", 0.3331, 0.5005, 0.5335], ["Ga", 0.501, 0.8323, 0.5326], ["Ga", 0.5003, 0.3339, 0.5324], ["Ga", 0.667, 0.6672, 0.5324], ["Ga", 0.8328, 0.9993, 0.5329], ["Ga", 0.6669, 0.1671, 0.5315], ["Ga", 0.8334, 0.4995, 0.5326], ["Ga", 0.0004, 0.8332, 0.5324], ["Ga", 0.9999, 0.3336, 0.5328], ["N", 0.0, 0.5, 0.519], ["N", 0.1667, 0.8333, 0.519], ["N", 0.0, 0.0, 0.519], ["N", 0.1667, 0.3333, 0.519], ["N", 0.3333, 0.6667, 0.519], ["N", 0.3333, 0.1667, 0.519], ["N", 0.5, 0.5, 0.519], ["N", 0.6667, 0.8333, 0.519], ["N", 0.5, 0.0, 0.519], ["N", 0.6667, 0.3333, 0.519], ["N", 0.8333, 0.6667, 0.519], ["N", 0.8333, 0.1667, 0.519], ["Ga", 0.0, 0.5, 0.4781], ["Ga", 0.1667, 0.8333, 0.4781], ["Ga", 0.0, 0.0, 0.4781], ["Ga", 0.1667, 0.3333, 0.4781], ["Ga", 0.3333, 0.6667, 0.4781], ["Ga", 0.3333, 0.1667, 0.4781], ["Ga", 0.5, 0.5, 0.4781], ["Ga", 0.6667, 0.8333, 0.4781], ["Ga", 0.5, 0.0, 0.4781], ["Ga", 0.6667, 0.3333, 0.4781], ["Ga", 0.8333, 0.6667, 0.4781], ["Ga", 0.8333, 0.1667, 0.4781], ["N", 0.1667, 0.6667, 0.4647], ["N", 0.3333, 1.0, 0.4647], ["N", 0.1667, 0.1667, 0.4647], ["N", 0.3333, 0.5, 0.4647], ["N", 0.5, 0.8333, 0.4647], ["N", 0.5, 0.3333, 0.4647], ["N", 0.6667, 0.6667, 0.4647], ["N", 0.8333, 1.0, 0.4647], ["N", 0.6667, 0.1667, 0.4647], ["N", 0.8333, 0.5, 0.4647], ["N", 0.0, 0.8333, 0.4647], ["N", 1.0, 0.3333, 0.4647], ["Ga", 0.1667, 0.6667, 0.4238], ["Ga", 0.3333, 1.0, 0.4238], ["Ga", 0.1667, 0.1667, 0.4238], ["Ga", 0.3333, 0.5, 0.4238], ["Ga", 0.5, 0.8333, 0.4238], ["Ga", 0.5, 0.3333, 0.4238], ["Ga", 0.6667, 0.6667, 0.4238], ["Ga", 0.8333, 1.0, 0.4238], ["Ga", 0.6667, 0.1667, 0.4238], ["Ga", 0.8333, 0.5, 0.4238], ["Ga", 0.0, 0.8333, 0.4238], ["Ga", 1.0, 0.3333, 0.4238], ["N", 0.0, 0.5, 0.4104], ["N", 0.1667, 0.8333, 0.4104], ["N", 0.0, 0.0, 0.4104], ["N", 0.1667, 0.3333, 0.4104], ["N", 0.3333, 0.6667, 0.4104], ["N", 0.3333, 0.1667, 0.4104], ["N", 0.5, 0.5, 0.4104], ["N", 0.6667, 0.8333, 0.4104], ["N", 0.5, 0.0, 0.4104], ["N", 0.6667, 0.3333, 0.4104], ["N", 0.8333, 0.6667, 0.4104], ["N", 0.8333, 0.1667, 0.4104], ["Ga", 0.0, 0.5, 0.3695], ["Ga", 0.1667, 0.8333, 0.3695], ["Ga", 0.0, 0.0, 0.3695], ["Ga", 0.1667, 0.3333, 0.3695], ["Ga", 0.3333, 0.6667, 0.3695], ["Ga", 0.3333, 0.1667, 0.3695], ["Ga", 0.5, 0.5, 0.3695], ["Ga", 0.6667, 0.8333, 0.3695], ["Ga", 0.5, 0.0, 0.3695], ["Ga", 0.6667, 0.3333, 0.3695], ["Ga", 0.8333, 0.6667, 0.3695], ["Ga", 0.8333, 0.1667, 0.3695], ["N", 0.1667, 0.6667, 0.3561], ["N", 0.3333, 1.0, 0.3561], ["N", 0.1667, 0.1667, 0.3561], ["N", 0.3333, 0.5, 0.3561], ["N", 0.5, 0.8333, 0.3561], ["N", 0.5, 0.3333, 0.3561], ["N", 0.6667, 0.6667, 0.3561], ["N", 0.8333, 1.0, 0.3561], ["N", 0.6667, 0.1667, 0.3561], ["N", 0.8333, 0.5, 0.3561], ["N", 0.0, 0.8333, 0.3561], ["N", 1.0, 0.3333, 0.3561], ["H", 0.3333, 1.0, 0.3347], ["H", 0.1667, 0.1667, 0.3347], ["H", 0.3333, 0.5, 0.3347], ["H", 0.5, 0.8333, 0.3347], ["H", 0.6667, 0.6667, 0.3347], ["H", 0.6667, 0.1667, 0.3347], ["H", 0.8333, 0.5, 0.3347], ["H", 0.0, 0.8333, 0.3347], ["H", 1.0, 0.3333, 0.3347], ["Ga", 0.0006, 0.5056, 0.0019], ["Ga", 0.1724, 0.8366, 0.0022], ["Ga", 0.9978, 0.9952, 0.0014], ["Ga", 0.1636, 0.3268, 0.0006], ["Ga", 0.3282, 0.6651, 0.9996], ["Ga", 0.3306, 0.1607, 0.9962], ["Ga", 0.4999, 0.4989, 0.9999], ["Ga", 0.6666, 0.8362, 0.9996], ["Ga", 0.5045, 0.0034, 0.9979], ["Ga", 0.6648, 0.3355, 0.0004], ["Ga", 0.8324, 0.6658, 0.0022], ["Ga", 0.8358, 0.1753, 0.9999], ["N", 0.1681, 0.6677, 0.0154], ["N", 0.3393, 0.0031, 0.0136], ["N", 0.1653, 0.1618, 0.0132], ["N", 0.3321, 0.4978, 0.0119], ["N", 0.4983, 0.8311, 0.0122], ["N", 0.4952, 0.3305, 0.0126], ["N", 0.6651, 0.668, 0.0137], ["N", 0.8335, 0.0053, 0.013], ["N", 0.6697, 0.1721, 0.0132], ["N", 0.8316, 0.5005, 0.0145], ["N", 0.0004, 0.8298, 0.0143], ["N", 0.0034, 0.3385, 0.0137], ["Ga", 0.1672, 0.667, 0.0551], ["Ga", 0.3352, 0.0017, 0.0538], ["Ga", 0.1676, 0.1659, 0.0539], ["Ga", 0.3333, 0.5, 0.0537], ["Ga", 0.4995, 0.8334, 0.0535], ["Ga", 0.4984, 0.3319, 0.0536], ["Ga", 0.6659, 0.6669, 0.0544], ["Ga", 0.8333, 0.0011, 0.054], ["Ga", 0.6667, 0.1672, 0.0539], ["Ga", 0.8329, 0.4998, 0.0549], ["Ga", 0.0004, 0.8327, 0.0549], ["Ga", 0.0005, 0.3339, 0.0544], ["N", 0.0, 0.5, 0.0677], ["N", 0.1667, 0.8333, 0.0677], ["N", 0.0, 0.0, 0.0677], ["N", 0.1667, 0.3333, 0.0677], ["N", 0.3333, 0.6667, 0.0677], ["N", 0.3333, 0.1667, 0.0677], ["N", 0.5, 0.5, 0.0677], ["N", 0.6667, 0.8333, 0.0677], ["N", 0.5, 0.0, 0.0677], ["N", 0.6667, 0.3333, 0.0677], ["N", 0.8333, 0.6667, 0.0677], ["N", 0.8333, 0.1667, 0.0677], ["Ga", 0.0, 0.5, 0.1086], ["Ga", 0.1667, 0.8333, 0.1086], ["Ga", 0.0, 0.0, 0.1086], ["Ga", 0.1667, 0.3333, 0.1086], ["Ga", 0.3333, 0.6667, 0.1086], ["Ga", 0.3333, 0.1667, 0.1086], ["Ga", 0.5, 0.5, 0.1086], ["Ga", 0.6667, 0.8333, 0.1086], ["Ga", 0.5, 0.0, 0.1086], ["Ga", 0.6667, 0.3333, 0.1086], ["Ga", 0.8333, 0.6667, 0.1086], ["Ga", 0.8333, 0.1667, 0.1086], ["N", 0.1667, 0.6667, 0.122], ["N", 0.3333, 1.0, 0.122], ["N", 0.1667, 0.1667, 0.122], ["N", 0.3333, 0.5, 0.122], ["N", 0.5, 0.8333, 0.122], ["N", 0.5, 0.3333, 0.122], ["N", 0.6667, 0.6667, 0.122], ["N", 0.8333, 1.0, 0.122], ["N", 0.6667, 0.1667, 0.122], ["N", 0.8333, 0.5, 0.122], ["N", 0.0, 0.8333, 0.122], ["N", 1.0, 0.3333, 0.122], ["Ga", 0.1667, 0.6667, 0.1629], ["Ga", 0.3333, 1.0, 0.1629], ["Ga", 0.1667, 0.1667, 0.1629], ["Ga", 0.3333, 0.5, 0.1629], ["Ga", 0.5, 0.8333, 0.1629], ["Ga", 0.5, 0.3333, 0.1629], ["Ga", 0.6667, 0.6667, 0.1629], ["Ga", 0.8333, 1.0, 0.1629], ["Ga", 0.6667, 0.1667, 0.1629], ["Ga", 0.8333, 0.5, 0.1629], ["Ga", 0.0, 0.8333, 0.1629], ["Ga", 1.0, 0.3333, 0.1629], ["N", 0.0, 0.5, 0.1763], ["N", 0.1667, 0.8333, 0.1763], ["N", 0.0, 0.0, 0.1763], ["N", 0.1667, 0.3333, 0.1763], ["N", 0.3333, 0.6667, 0.1763], ["N", 0.3333, 0.1667, 0.1763], ["N", 0.5, 0.5, 0.1763], ["N", 0.6667, 0.8333, 0.1763], ["N", 0.5, 0.0, 0.1763], ["N", 0.6667, 0.3333, 0.1763], ["N", 0.8333, 0.6667, 0.1763], ["N", 0.8333, 0.1667, 0.1763], ["Ga", 0.0, 0.5, 0.2172], ["Ga", 0.1667, 0.8333, 0.2172], ["Ga", 0.0, 0.0, 0.2172], ["Ga", 0.1667, 0.3333, 0.2172], ["Ga", 0.3333, 0.6667, 0.2172], ["Ga", 0.3333, 0.1667, 0.2172], ["Ga", 0.5, 0.5, 0.2172], ["Ga", 0.6667, 0.8333, 0.2172], ["Ga", 0.5, 0.0, 0.2172], ["Ga", 0.6667, 0.3333, 0.2172], ["Ga", 0.8333, 0.6667, 0.2172], ["Ga", 0.8333, 0.1667, 0.2172], ["N", 0.1667, 0.6667, 0.2306], ["N", 0.3333, 1.0, 0.2306], ["N", 0.1667, 0.1667, 0.2306], ["N", 0.3333, 0.5, 0.2306], ["N", 0.5, 0.8333, 0.2306], ["N", 0.5, 0.3333, 0.2306], ["N", 0.6667, 0.6667, 0.2306], ["N", 0.8333, 1.0, 0.2306], ["N", 0.6667, 0.1667, 0.2306], ["N", 0.8333, 0.5, 0.2306], ["N", 0.0, 0.8333, 0.2306], ["N", 1.0, 0.3333, 0.2306], ["H", 0.3333, 1.0, 0.2519], ["H", 0.1667, 0.1667, 0.2519], ["H", 0.3333, 0.5, 0.2519], ["H", 0.5, 0.8333, 0.2519], ["H", 0.6667, 0.6667, 0.2519], ["H", 0.6667, 0.1667, 0.2519], ["H", 0.8333, 0.5, 0.2519], ["H", 0.0, 0.8333, 0.2519], ["H", 1.0, 0.3333, 0.2519], ["O", 0.763, 0.2377, 0.8949], ["Si", 0.8243, 0.824, 0.9491], ["Si", 0.3279, 0.7131, 0.7526], ["O", 0.3801, 0.8503, 0.7716], ["Ca", 0.5775, 0.801, 0.819], ["O", 0.5106, 0.4846, 0.8615], ["O", 0.9519, 0.5369, 0.7351], ["O", 0.226, 0.9934, 0.7414], ["O", 0.7834, 0.1543, 0.6233], ["O", 0.0317, 0.0133, 0.6239], ["O", 0.3321, 0.2909, 0.8999], ["O", 0.7959, 0.8095, 0.8324], ["O", 0.4725, 0.6679, 0.9072], ["Ca", 0.0986, 0.7508, 0.8792], ["Ca", 0.7022, 0.9746, 0.6795], ["Si", 0.7665, 0.1082, 0.753], ["Si", 0.1574, 0.1589, 0.6353], ["O", 0.9117, 0.1273, 0.7665], ["Si", 0.2138, 0.5571, 0.8577], ["Si", 0.6377, 0.8056, 0.7455], ["O", 0.6809, 0.3947, 0.7248], ["Si", 0.4677, 0.7838, 0.8878], ["O", 0.6835, 0.5031, 0.9158], ["O", 0.2778, 0.6352, 0.9614], ["O", 0.4012, 0.0957, 0.7835], ["O", 0.1786, 0.159, 0.6688], ["O", 0.196, 0.8229, 0.9646], ["Ca", 0.6983, 0.0298, 0.9307], ["O", 0.0009, 0.0394, 0.8067], ["O", 0.4189, 0.2808, 0.7461], ["Ca", 0.6751, 0.6858, 0.8864], ["Ca", 0.1257, 0.0767, 0.931], ["Ca", 0.2487, 0.9961, 0.6941], ["O", 0.4646, 0.7064, 0.7415], ["O", 0.5482, 0.5217, 0.6255], ["O", 0.0054, 0.5497, 0.9644], ["O", 0.9581, 0.1326, 0.9219], ["O", 0.6735, 0.8146, 0.7774], ["O", 0.0216, 0.9989, 0.7079], ["Si", 0.879, 0.7187, 0.8364], ["Si", 0.3063, 0.1259, 0.7609], ["Ca", 0.0157, 0.6721, 0.652], ["O", 0.0288, 0.871, 0.8416], ["O", 0.7664, 0.3629, 0.8306], ["O", 0.1465, 0.2829, 0.7128], ["Si", 0.0605, 0.1455, 0.694], ["Si", 0.3533, 0.3747, 0.8688], ["Ca", 0.9782, 0.8372, 0.7357], ["O", 0.0499, 0.5291, 0.6841], ["O", 0.9698, 0.9378, 0.9642], ["O", 0.5414, 0.0199, 0.9612], ["O", 0.8113, 0.2548, 0.737], ["Si", 0.3269, 0.1538, 0.8803], ["O", 0.6994, 0.8483, 0.9611], ["O", 0.4961, 0.0028, 0.6236], ["O", 0.4792, 0.1757, 0.8762], ["Si", 0.0717, 0.6236, 0.7107], ["Si", 0.6555, 0.5051, 0.9484], ["O", 0.5929, 0.8366, 0.8649], ["O", 0.5135, 0.4997, 0.96], ["Si", 0.6127, 0.6479, 0.6974], ["O", 0.6286, 0.2798, 0.6241], ["O", 0.1108, 0.3234, 0.7968], ["O", 0.4909, 0.9254, 0.9026], ["O", 0.7027, 0.9682, 0.7322], ["Si", 0.0063, 0.2628, 0.9427], ["O", 0.844, 0.6355, 0.8652], ["Ca", 0.9862, 0.3423, 0.6557], ["Si", 0.1488, 0.4854, 0.7983], ["Si", 0.9487, 0.9677, 0.8372], ["Ca", 0.3191, 0.4896, 0.9326], ["O", 0.3542, 0.7259, 0.6255], ["O", 0.139, 0.2921, 0.6256], ["O", 0.3109, 0.1878, 0.6234], ["O", 0.3378, 0.8835, 0.67], ["O", 0.2553, 0.5644, 0.8241], ["O", 0.6841, 0.8022, 0.6273], ["Si", 0.3452, 0.8572, 0.6381], ["Si", 0.6443, 0.1492, 0.6365], ["O", 0.2027, 0.8475, 0.6239], ["Si", 0.8061, 0.3978, 0.7432], ["O", 0.2202, 0.0075, 0.8949], ["O", 0.3077, 0.1288, 0.9592], ["O", 0.2443, 0.4353, 0.8705], ["O", 0.2866, 0.2209, 0.8526], ["Ca", 0.3025, 0.4166, 0.7394], ["O", 0.1921, 0.1764, 0.7708], ["O", 0.9923, 0.4993, 0.6253], ["O", 0.0576, 0.5155, 0.8634], ["O", 0.8651, 0.2253, 0.9614], ["O", 0.6833, 0.3877, 0.9628], ["O", 0.3177, 0.7133, 0.8698], ["O", 0.5532, 0.7415, 0.687], ["O", 0.6509, 0.1414, 0.669], ["Ca", 0.6765, 0.3937, 0.8707], ["O", 0.5091, 0.4829, 0.7092], ["O", 0.9302, 0.1401, 0.6779], ["O", 0.0537, 0.7547, 0.7012], ["O", 0.011, 0.4961, 0.7998], ["O", 0.246, 0.5631, 0.7706], ["O", 0.2228, 0.689, 0.7276], ["O", 0.7896, 0.663, 0.9618], ["Ca", 0.971, 0.2689, 0.8805], ["O", 0.1441, 0.6926, 0.9186], ["Si", 0.5188, 0.3391, 0.718], ["Ca", 0.6004, 0.073, 0.8634], ["Ca", 0.4886, 0.3261, 0.6522], ["Si", 0.1543, 0.6705, 0.951], ["O", 0.5075, 0.9702, 0.8188], ["Ca", 0.367, 0.9872, 0.9342], ["Si", 0.051, 0.1651, 0.7849], ["O", 0.1416, 0.2906, 0.9619], ["O", 0.7739, 0.411, 0.7756], ["O", 0.4507, 0.2273, 0.694], ["O", 0.8746, 0.6269, 0.8098], ["O", 0.8374, 0.8283, 0.9165], ["O", 0.6989, 0.6298, 0.6708], ["Ca", 0.8516, 0.408, 0.929], ["Si", 0.8504, 0.4651, 0.806], ["O", 0.6349, 0.0801, 0.7724], ["Si", 0.4804, 0.0034, 0.7877], ["Si", 0.6886, 0.6637, 0.6371], ["O", 0.8284, 0.667, 0.6246], ["O", 0.059, 0.3985, 0.9232], ["O", 0.7081, 0.7291, 0.7262], ["O", 0.9379, 0.0684, 0.8586]]}, "definitions": "The barrier for holes is the channel's valence edge less the insulator's, and that for electrons is the insulator's conduction edge less the channel's. By our own rule, the glass's valence edge passes over one filled level for every 20 anions, which in oxides usually puts it 0.2 to 0.7 eV under the highest, and with nitrogen can put it further. Its conduction edge passes over up to as many empty levels that are spread over fewer than ten atoms.", "run_times": ["r²SCAN and HSE06 on the channel's crystal (4 atoms): 11 s on 16 vCPUs (Intel Xeon).", "melt, quench and vibrations of the glass with PET-MAD, 6 runs (117 atoms): 1,856 to 2,880 s each on 4 vCPUs (AMD EPYC).", "r²SCAN relaxation of the glass in the DFT code, 6 runs (117 atoms): 149 to 402 s each on 16 vCPUs (AMD EPYC).", "levels of the glass in the DFT code, once with HSE06 and twice with dielectric-dependent PBE0, 6 runs (117 atoms): 276 to 575 s each on 16 vCPUs (AMD EPYC).", "melt and quench of the insulator on the channel with PET-MAD, 10 runs (294 atoms): 819 to 5,974 s each on 16 vCPUs (AMD EPYC, Intel Xeon).", "r²SCAN relaxation of the stack in the DFT code, 10 runs (384 atoms): 336 to 819 s each on 16 vCPUs (AMD EPYC, Intel Xeon)."]}